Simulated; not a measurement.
{"formula": "La2RhAg2", "space_group": "C2/m", "property": "relaxed structure and formation energy", "method": {"name": "r²SCAN", "program": "dft", "known_error": "On alloys and other crystals with few anions or none in our tests, it missed measured formation enthalpies by 0.05 eV per atom and volumes by 1.5% on average. Its competing phases and elements may have used any of our builds. Put on one zero, their energies agreed within 0.13 meV per atom in nine of ten, but about one magnetic run in fifty ended in another state."}, "notes": ["A learned potential took the relaxation's first steps, and DFT finished it. No distortion of lower symmetry was looked for, except any that an order of spins or orbitals brings, so the crystal may be unstable against one.", "The hull is built from a list of measured and predicted phases of these elements, in the same method. Most of those were relaxed by a learned potential and then loosely by DFT, which in a few left the potential's cell as it was.", "In our tests the cohesive energies of 22 transition metals missed by 0.4 eV per atom on average, and a compound carries its elements' errors in proportion.", "The states at the Fermi level are averaged over about 0.1 eV.", "A label such as La1 counts that element's sites, in the structure's order.", "The formation energy is relative to double hcp La, fcc Rh and fcc Ag.", "Our list of phases has no other structure of this formula, so none was compared."], "structure": {"cell": {"a": 10.88, "b": 4.027, "c": 11.938, "beta": 108.43}, "sites": [["La", "4i", 0.0032, 0, 0.3391], ["La", "4i", 0.1895, 0, 0.13], ["Rh", "4i", 0.3095, 0, 0.6995], ["Ag", "4i", 0.3275, 0, 0.4552], ["Ag", "4i", 0.4603, 0, 0.1041]], "relaxed_in": "r²SCAN", "before_relaxation": {"source": "a calculated one from the Alexandria database", "space_group": "C2/m", "cell": {"a": 10.944, "b": 4.031, "c": 12.024, "beta": 108.75}, "sites": [["La", "4i", 0.0028, 0, 0.3381], ["La", "4i", 0.1897, 0, 0.1299], ["Rh", "4i", 0.3097, 0, 0.7002], ["Ag", "4i", 0.3317, 0, 0.4555], ["Ag", "4i", 0.4587, 0, 0.1034]]}}, "values": {"formation_energy_eV_per_atom": -0.443, "energy_above_hull_meV_per_atom": 61, "cohesive_energy_eV_per_atom": 4.25, "band_gap_eV": 0.0, "states_at_fermi_level_per_eV_per_atom": 0.57, "unenhanced_sommerfeld_coefficient_mJ_per_K2_per_mol_of_atoms": 1.34, "density_g_per_cm3": 7.98, "volume_Å3_per_atom": 24.81, "magnetic_order": "none", "dimensions_of_bonding": 3, "is_polar": false, "nearest_neighbours_Å": {"Rh–Ag": 2.82, "La–Rh": 2.86}, "neighbours": {"La1": "3 Rh (2 at 3.00 and 1 at 3.29 Å), 7 Ag (2 at 3.26 and 5 at 3.36 Å) and 6 La at 3.68 to 4.07 Å", "La2": "2 Rh at 2.86 Å, 6 Ag at 3.06 to 3.69 Å and 5 La (1 at 3.68, 2 at 4.03 and 2 at 4.07 Å)", "Rh": "4 Ag (2 at 2.82, 1 at 2.84 and 1 at 2.98 Å) and 5 La (2 at 2.86, 2 at 3.00 and 1 at 3.29 Å)", "Ag1": "3 Rh (2 at 2.82 and 1 at 2.98 Å), 3 Ag (2 at 3.03 and 1 at 3.56 Å) and 5 La (2 at 3.26 and 3 at 3.36 Å)", "Ag2": "1 Rh at 2.84 Å, 1 Ag at 2.88 Å and 7 La at 3.06 to 3.41 Å"}, "lowest_mixture_of_other_formulas": [{"formula": "LaAg2", "space_group": "Imma", "share_of_atoms": 0.6, "formation_energy_eV_per_atom": -0.3, "structure_is_from": "the Materials Project"}, {"formula": "LaRh", "space_group": "P6_3/mmc", "share_of_atoms": 0.4, "formation_energy_eV_per_atom": -0.812, "structure_is_from": "Alexandria"}], "energy_above_that_mixture_meV_per_atom": 61}, "notes_on_the_results": {"notes": ["No lower state came from starting with parallel or opposed spins."]}, "run_times": {"relaxation_and_ground_state": ["The learned potential PET-MAD, first guess at the structure, which DFT may not use (10 atoms): 14 s on 4 vCPUs (Intel Xeon).", "r²SCAN single point, 3 runs (10 atoms): from 9 s (144 k-points, light settings) to 10 s (162 k-points, light settings) on 4 vCPUs (AMD EPYC), summing to 29 s.", "r²SCAN single point, 9 runs: from 6 s (10 atoms, 144 k-points, spin-polarised, light settings) to 47 s (20 atoms, 81 k-points, spin-polarised, light settings) on 16 vCPUs, summing to 3.2 min.", "r²SCAN relaxation (10 atoms, 144 k-points, 6 steps): 23 s on 16 vCPUs (Intel Xeon).", "r²SCAN single point with band energies (10 atoms, 180 k-points, bands at 253 k-points): 34 s on 16 vCPUs (Intel Xeon).", "Together these used 69 vCPU-minutes."]}}